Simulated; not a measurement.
{"formula": "Ba8Al3", "space_group": "P-1", "property": "electric field gradients and quadrupole couplings", "method": {"name": "r²SCAN", "program": "dft", "known_error": "These runs use the DFT code's usual PAW data, as the ground state did."}, "notes": ["The gradients are for atoms at rest. Vzz is the tensor's principal value of largest size. A coupling is the size of eQVzz/h, for the isotope's tabulated quadrupole moment Q (Stone, IAEA, INDC(NDS)-0833, 2021). A site's number counts its element's sites in the structure's order.", "The gradients are those of the magnetic state, whose order, uneven filling of the orbitals or slight distortion can give a site a gradient or an asymmetry that the structure's symmetry forbids. Where it makes a site's atoms differ, the largest is given. An NQR line leaves out the hyperfine field of that order, which would split it."], "caution": "Some of these results are doubtful; see the notes after them.", "structure": {"cell": {"a": 10.603, "b": 10.625, "c": 10.692, "alpha": 98.96, "beta": 100.54, "gamma": 120.03}, "sites": [["Ba", "2i", 0.0348, 0.4368, 0.3349], ["Ba", "2i", 0.0776, 0.7309, 0.1042], ["Ba", "2i", 0.1182, 0.0967, 0.3515], ["Ba", "2i", 0.2297, 0.3564, 0.699], ["Ba", "2i", 0.2982, 0.0043, 0.8904], ["Ba", "2i", 0.3293, 0.3777, 0.1112], ["Ba", "2i", 0.4562, 0.7883, 0.7008], ["Ba", "2i", 0.4642, 0.7968, 0.3491], ["Al", "1a", 0, 0, 0], ["Al", "1h", 0.5, 0.5, 0.5], ["Al", "2i", 0.1735, 0.8327, 0.4969], ["Al", "2i", 0.3232, 0.6612, 0.9707]], "relaxed_in": "r²SCAN", "starting_structure": "a guess, made by putting other elements into another crystal's structure, and relaxing or resizing it with learned potentials"}, "values": {"sites": {"Ba1": {"Vzz_1e21_V_per_m2": 4.58, "asymmetry": 0.48, "isotope": "137Ba", "quadrupole_coupling_size_MHz": 26.1, "highest_NQR_line_MHz": 13.6}, "Ba2": {"Vzz_1e21_V_per_m2": -4.11, "asymmetry": 0.45, "isotope": "137Ba", "quadrupole_coupling_size_MHz": 23.5, "highest_NQR_line_MHz": 12.1}, "Ba3": {"Vzz_1e21_V_per_m2": 4.14, "asymmetry": 0.98, "isotope": "137Ba", "quadrupole_coupling_size_MHz": 23.6, "highest_NQR_line_MHz": 13.6}, "Ba4": {"Vzz_1e21_V_per_m2": 4.38, "asymmetry": 0.68, "isotope": "137Ba", "quadrupole_coupling_size_MHz": 25.0, "highest_NQR_line_MHz": 13.4}, "Ba5": {"Vzz_1e21_V_per_m2": -4.7, "asymmetry": 0.74, "isotope": "137Ba", "quadrupole_coupling_size_MHz": 26.8, "highest_NQR_line_MHz": 14.6}, "Ba6": {"Vzz_1e21_V_per_m2": -5.29, "asymmetry": 0.59, "isotope": "137Ba", "quadrupole_coupling_size_MHz": 30.2, "highest_NQR_line_MHz": 16.0}, "Ba7": {"Vzz_1e21_V_per_m2": 4.16, "asymmetry": 0.9, "isotope": "137Ba", "quadrupole_coupling_size_MHz": 23.7, "highest_NQR_line_MHz": 13.4}, "Ba8": {"Vzz_1e21_V_per_m2": 4.36, "asymmetry": 0.18, "isotope": "137Ba", "quadrupole_coupling_size_MHz": 24.9, "highest_NQR_line_MHz": 12.5}, "Al1": {"Vzz_1e21_V_per_m2": 0.14, "asymmetry": 0.22, "Vzz_axis": "at 35° to its shortest bond (to Ba)", "isotope": "27Al", "quadrupole_coupling_size_MHz": 0.486, "highest_NQR_line_MHz": 0.144}, "Al2": {"Vzz_1e21_V_per_m2": 1.49, "asymmetry": 0.17, "Vzz_axis": "at 69° to its shortest bond (to Ba)", "isotope": "27Al", "quadrupole_coupling_size_MHz": 5.29, "highest_NQR_line_MHz": 1.58}, "Al3": {"Vzz_1e21_V_per_m2": -1.22, "asymmetry": 0.18, "Vzz_axis": "at 88° to its shortest bond (to Ba)", "isotope": "27Al", "quadrupole_coupling_size_MHz": 4.33, "highest_NQR_line_MHz": 1.29}, "Al4": {"Vzz_1e21_V_per_m2": 0.58, "asymmetry": 0.18, "Vzz_axis": "at 48° to its shortest bond (to Ba)", "isotope": "27Al", "quadrupole_coupling_size_MHz": 2.07, "highest_NQR_line_MHz": 0.616}}}, "ground_state": {"method": "r²SCAN", "program": "dft", "energy_above_hull_meV_per_atom": null, "magnetic_order": "ferromagnetic", "kind_of_order_is_decided_in_this_method": false}, "notes_on_the_results": {"notes": ["By Löwdin's projections in the DFT code, Al2's p orbital along the axis of Vzz holds 0.77 electrons, and the two across it 0.83 each on average; Al3's p orbital along the axis of Vzz holds 0.85 electrons, and the two across it 0.78 each on average; Al4's p orbital along the axis of Vzz holds 0.80 electrons, and the two across it 0.81 each on average. These counts move charge from anions to cations, so they compare only between sites with like neighbours, and to about 0.03 electron. In our tests an imbalance of under 0.2 electron followed the gradient poorly.", "At Ba1, Ba2, Ba3, Ba4, Ba5, Ba6, Ba7 and Ba8, a coarser mesh of k-points may change the gradient by up to a quarter, or by 0.04 × 10²¹ V/m² where it is small.", "Where the asymmetry is near 1, Vzz's sign and axis say little.", "The remaining notes are on the crystal's structure and ground state.", "The magnetic order is undecided, since the lowest states are too close to rank with confidence. DFT often gives a metal weak moments that the real one lacks, so this one's may not be real.", "We don't give the energy above the hull, which is in doubt."]}, "run_times": {"this_property": ["r²SCAN single point with electric field gradients (22 atoms, 216 k-points, spin-polarised): 4.7 min on 16 vCPUs (Intel Xeon).", "r²SCAN single point with electric field gradients on a coarser k-mesh as a check (22 atoms, 120 k-points, spin-polarised): 4.6 min on 16 vCPUs (Intel Xeon).", "r²SCAN single point, 2 runs (22 atoms, 120 k-points, spin-polarised): 4.8 to 19 min each on 16 vCPUs (AMD EPYC).", "Together these used 8.9 vCPU-hours."]}}